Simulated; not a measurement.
{"formula": "Ba4GeP4", "space_group": "P4_2/nmc", "property": "refractive index and optical absorption", "method": {"name": "r²SCAN+rVV10 by independent particles, moved to HSE06's gap, without excitons, local fields, phonons or spin–orbit coupling", "program": "dft", "known_error": "In our tests on 54 crystals with direct gaps over 1.2 eV, it missed the refractive index measured below the gap by 3% on average, while Abbe numbers were about a quarter too high, and absorption near the edge was often only half the measured."}, "notes": ["Coordinates of k are in the reciprocal axes of the conventional cell."], "caution": "The crystal's structure or ground state is in some doubt; see the notes after the results.", "structure": {"origin_choice": 2, "cell": {"a": 9.17, "c": 6.686}, "sites": [["Ba", "8g", 0.25, 0.019, 0.5682], ["Ge", "2a", 0.75, 0.25, 0.75], ["P", "8g", 0.25, 0.5322, 0.0547]], "relaxed_in": "r²SCAN+rVV10", "starting_structure": "a calculated one from the Alexandria database"}, "values": {"refractive_index_at_long_wavelengths": 2.87, "electronic_permittivity": 8.25, "refractive_index_at_589_nm": 3.26, "refractive_index_at_589_nm_by_polarisation": {"across c": 3.21, "along c": 3.36}, "birefringence_at_long_wavelengths": 0.039, "birefringence_at_589_nm": 0.15, "abbe_number": null, "onset_of_direct_absorption_at_1_per_μm_eV": 1.43, "onset_above_band_gap_eV": 0.44, "onset_of_direct_absorption_at_10_per_μm_eV": 1.88, "direct_absorption_at_589_nm_per_μm": 13, "efficiency_of_an_ideal_solar_cell_0.5_μm_thick_by_direct_absorption_percent": 20.9}, "ground_state": {"method": "r²SCAN+rVV10", "program": "dft", "energy_above_hull_meV_per_atom": 31, "magnetic_order": "none"}, "notes_on_the_results": {"notes": ["Every transition is moved up by 0.43 eV, which makes the least direct gap 1.05 eV, as in HSE06. The band gap in HSE06 is 0.98 eV, and without phonons nothing is absorbed between the two.", "The transition across r²SCAN+rVV10's least direct gap, at a point near k = (0, 0, 0.18), is forbidden or nearly so: its Kane energy 2|p|²/m is under 0.01 eV. The first transition at that point whose mean Kane energy is 1 eV or more lies 1.58 eV higher.", "Direct absorption that is under 1 per μm, but can still matter in a thick piece, begins at the least direct gap of 1.05 eV.", "Up to 8 eV, the mean ε₂, smoothed by 0.1 eV, has peaks of 7.0 at 2.8 eV and 11 at 4.9 eV.", "Light of 589 nm lies above the direct gap, so the index there is the real part of a complex one, which we haven't tested and which can change fast with the wavelength. The mean index doesn't rise from 656 nm to 486, where it is 3.36 and 3.29, so it has no Abbe number.", "Sunlight (AM1.5G) offers 49.2 mA/cm² above the band gap of 0.98 eV, of which a film 500 nm thick on a mirror, with no reflection at its front, absorbs 33.2 by direct transitions. With only the radiative loss of a perfect absorber with that gap, a film's efficiency would be 20.9%.", "The onsets share the error of HSE06's gap. In our tests on 27 semiconductors to which it gave under 1 eV, HSE06 missed the measured gap by 0.2 eV on average.", "The remaining notes are on the crystal's structure and ground state.", "The crystal lies 31 meV per atom above another structure of this formula, one from the Materials Project in space group P-43n.", "At its size, the gap in r²SCAN+rVV10 is typically 20 to 40% too narrow, by our tests, and can be under half the real one."]}, "run_times": {"this_property": ["HSE06 single point with band energies (18 atoms, 36 k-points, bands at 5 k-points): 24 s on 32 vCPUs (AMD EPYC).", "r²SCAN+rVV10 single point with independent-particle optics (18 atoms, 54 k-points, 212 bands, k·p interpolation between the k-points): 1.7 min on 4 vCPUs (AMD EPYC).", "r²SCAN+rVV10 single point with independent-particle optics (18 atoms, 54 k-points, 1 k-point for the optics, 69 empty bands): 58 s on 4 vCPUs (AMD EPYC).", "Together these used 24 vCPU-minutes."]}}